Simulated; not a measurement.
{"formula": "Sn3PS4F3", "space_group": "R3", "property": "lattice thermal conductivity", "of": {"temperature_K": 300}, "method": {"name": "the phonons' Boltzmann equation with three-phonon, four-phonon and isotope scattering, and wave-like tunnelling between branches, on forces from r²SCAN", "program": "The DFT code, phono3py 4.13 and FourPhonon 1.3, with our own scripts for the force constants", "known_error": "In our tests near 300 K, some in PBEsol, crystals that were too anharmonic for this method or had imaginary modes came out at 0.3 to 4 times the measured value."}, "notes": ["The crystal is taken as perfectly ordered, and any mixing of its elements on one kind of site, as in a solid solution, would usually lower the conductivity, and greatly if their masses differ widely.", "An element's sites are numbered in the order in which the structure lists them.", "Wavevectors q are in the reciprocal axes of the conventional cell. After ≡ comes the shortest equivalent one.", "The values leave out spin–orbit coupling.", "The remaining notes are on the crystal's structure and ground state.", "The gap in r²SCAN is typically 20 to 30% too narrow, by our tests."], "caution": "Some of these results are doubtful; see the notes after them.", "structure": {"cell": {"a": 12.909, "c": 5.929}, "sites": [["Sn", "9b", 0.092, 0.5293, 0], ["P", "3a", 0, 0, 0.91], ["S", "3a", 0, 0, 0.5659], ["S", "9b", -0.1134, 0.8299, 1.0243], ["F", "9b", 0.099, 0.3897, 0.163]], "relaxed_in": "r²SCAN", "starting_structure": "a calculated one from the Open Quantum Materials Database"}, "values": {"conductivity_W_per_m_K": null}, "ground_state": {"method": "r²SCAN", "program": "dft", "energy_above_hull_meV_per_atom": 49, "magnetic_order": "none"}, "notes_on_the_results": {"notes": ["The conductivity isn't settled, since at 300 K the calculated widths of its phonons are on average 10.0% of their frequencies, and we trust this perturbation theory only up to 8%. The fitted force constants give no imaginary phonon.", "The solution itself came to 0.43 W/(m K), as a mean over directions. That and the figures below may be far off, and count as no values. In our tests, crystals that were too anharmonic mostly came out at 0.4 to 0.9 times their measured conductivities, but CuI at 4 times. The force constants were fitted to the forces in 128 randomly displaced supercells, with Born charges found by perturbation theory with r²SCAN.", "By direction, the solution came to 0.30 W/(m K) in the plane of a and b, and 0.71 along c.", "The heat capacity is 1.43 MJ/(m³ K). In displacements as large as classical thermal motion's, the cubic forces are 20% of the harmonic ones. The strongest bonds set that figure, which says little of a loosely held atom. Over all the modes, most of which carry little heat, the phonons' widths are on average 10.0% of their frequencies. Four-phonon collisions make 37% of the scattering of those that carry the heat.", "Half of the heat is carried by phonons below 22 cm⁻¹, and nine tenths below 171, in a spectrum that reaches 562 and whose widest gap runs from 296 to 373. Half is carried by free paths of over 6.5 nm, in modes that hold 0.72% of the heat capacity. Half is carried by phonons that are faster than 1.5 km/s, and half by those that live longer than 3.2 ps. These medians follow whichever modes still carry the heat, so more scattering can raise them. Those figures are of the mean over directions. In the worst one, half of the heat is carried by modes that hold 0.37% of the heat capacity, and the carriers' velocities have a median component that way of 0.87 km/s, and their lifetimes a median of 3.1 ps. In the best, those are 0.54%, 1.4 km/s and 3.2 ps.", "By frequency, in steps of 50 cm⁻¹ from zero, the shares of the heat are 80, 7, 1, 3, 1, 0, 0, 1 and 2%, with 3% above 450. By branch, counted from the lowest at each wavevector, the first 6 carry 18, 23, 37, 3, 2 and 1%, and the other 27 together 16%.", "These are the 8 modes with the largest shares of the heat on this mesh of 825 wavevectors, each with its number of equivalent wavevectors, its frequency, speed and lifetime, and their joint share: branch 3 at q = (1/5, 0, 0), ×6, 11 cm⁻¹, 2.3 km/s, 15 ps, 6.7%; branch 3 at q = (0, 0, 1/11), ×2, 18 cm⁻¹, 3.3 km/s, 18 ps, 5.2%; branch 3 at q = (0, 1/5, 1/11), ×6, 22 cm⁻¹, 2.8 km/s, 6.8 ps, 3.9%; branch 2 at q = (1/5, 0, 0), ×6, 9 cm⁻¹, 2.0 km/s, 9.6 ps, 3.3%; branch 3 at q = (1/5, 0, 1/11), ×6, 21 cm⁻¹, 2.9 km/s, 5.6 ps, 3.2%; branch 2 at q = (0, 1/5, 1/11), ×6, 11 cm⁻¹, 1.7 km/s, 12 ps, 2.3%; branch 1 at q = (1/5, 0, 0), ×6, 4 cm⁻¹, 1.2 km/s, 18 ps, 2.1%; branch 2 at q = (1/5, 0, 1/11), ×6, 12 cm⁻¹, 1.6 km/s, 11 ps, 2.0%. The modes nearest Γ also stand for the longer waves that the mesh misses, so their shares, and those of the lowest frequencies, depend on the mesh. The four-phonon rates are sampled at random, so the lifetime and share of a mode that is scattered mostly that way can be far off.", "It would be 37% higher without four-phonon scattering, the same with one isotope of each element, and 1% lower by relaxation times, which treat every collision as resisting the flow. Tunnelling between modes gives 45% of it, or 0.20 W/(m K), which is left out of the shares of the heat above. Our own correction for the longest sound waves, which phono3py's mesh samples poorly, gives 8% of the conductivity. In grains of 100 nm, whose walls scatter every phonon, it is 0.41 W/(m K), or 95% as much. That includes 0.20 W/(m K) of tunnelling, which was calculated again with the walls' scattering added to the modes' widths. Of the heat in those grains, tunnelling aside, half is carried below 24 cm⁻¹ and nine tenths below 188, and the lowest three branches carry 75%. With tunnelling, the conductivity within such a grain is 0.29 W/(m K) along a, 0.29 along b and 0.65 along c. Tunnelling isn't calculated again for the mean values without four-phonon scattering and with one isotope of each element, but is held at 0.20 W/(m K).", "By the fitted force constants, the lowest optical mode at Γ is 56 cm⁻¹, with 69% of its kinetic energy on Sn and 17% on S (15% on S2); and the lowest mode of the waves that double the cell, at q = (0, 1/2, 1) ≡ (1/2, 1/2, 0), is 10 cm⁻¹, moving the atoms mostly perpendicular to c, with 58% of its kinetic energy on Sn, 21% on S (13% on S2) and 17% on F. Under 40 cm⁻¹ the fit can be off by tens of cm⁻¹, and can hide a weak instability. A mode can be low because its atoms are heavy, so these shares needn't show which atom is held most loosely.", "At 300 K its phonons are strongly damped. Heat then also shifts their frequencies, which is left out, and can change the value by a third or more.", "In its harmonic spectrum, by frozen waves, a mode at Γ or on the zone's boundary is too soft, beside the calculation's noise, to be sure of its frequency or that it's real.", "The remaining notes are on the crystal's structure and ground state.", "The crystal's relaxation moved far from the starting structure."]}, "run_times": {"this_property": ["Drawing of randomly displaced supercells: 2 s on 4 vCPUs (AMD EPYC).", "r²SCAN single point, 98 runs: from 8 s (33 atoms, 4 k-points) to 45 s (33 atoms, 2×2×2 k-mesh) on 4 vCPUs, summing to 41 min.", "r²SCAN single point, 34 runs: from 5 s (44 atoms, 2×2×2 k-mesh) to 14 s (55 atoms, 4 k-points) on 16 vCPUs, summing to 4.3 min.", "r²SCAN DFPT permittivity and Born charges with their ground state (11 atoms, 80 k-points, further k-points of its own for the field's response): 12 s on 16 vCPUs (AMD EPYC).", "phono3py and FourPhonon, phonon Boltzmann transport with three-phonon scattering and randomly sampled four-phonon processes, after a fit of force constants to given forces (11 atoms, 825 three-phonon q-points): 4.2 min on 16 vCPUs (AMD EPYC).", "Together these used 5.1 vCPU-hours."]}}